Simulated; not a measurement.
{"formula": "GaAsO4", "space_group": "P3_121", "property": "the elastic constants, and the bulk, shear and Young's moduli", "method": {"name": "small strains, starting from the crystal as relaxed in LAK", "program": "VASP 6.6.1", "run_in": "LAK", "as_run": ["VASP strained the relaxed crystal, in LAK."], "by_quantity": ["bulk modulus: LAK, Hill's mean"], "in_general": "The cell is strained slightly along each independent direction, its atoms are relaxed, and the elastic constants are read from the stresses, in the ground state's own method and magnetic order. The moduli are Hill's means for a dense polycrystal at 0 K. They say how a perfect crystal gives at first, and nothing of when it yields or breaks. Our DFT code, VASP or ABINIT gives the forces and stresses, and our own scripts fit the constants to them. Outside our DFT code they also relax the atoms, and they correct VASP's stress for its cutoff."}, "notes": ["VASP strained the relaxed crystal, in LAK."], "structure": {"cell": {"a": 5.009, "c": 11.473}, "sites": [["Ga", "3a", 0.449, 0, "1/3"], ["As", "3b", 0.4468, 0, "5/6"], ["O", "6c", 0.0768, 0.6791, 0.2839], ["O", "6c", 0.0986, 0.703, 0.7958]], "relaxed_in": "LAK", "starting_structure": "a measured one from the Crystallography Open Database"}, "values": {"bulk_modulus_in_GPa": 39, "shear_modulus_in_GPa": 23, "Young's_modulus_in_GPa": 58}, "notes_on_the_results": {"notes": ["Elastic constants in GPa (atoms relaxed under strains of about 1%, x along a and y in the plane of a and b): C₁₁ = 57.3, C₁₂ = 18.6, C₁₃ = 27.4, C₃₃ = 106, C₄₄ = 25.5, C₁₄ = −0.8.", "A polycrystal, by Hill's mean: bulk modulus 38.8 GPa, shear modulus 23.4 GPa, Young's modulus 58.3 GPa, Poisson's ratio 0.25."]}, "run_times": {"this_calculation": ["The learned potential PET-OMat, finite-difference Hessian to precondition DFT's relaxation, 5 runs (18 atoms): 9 to 10 s each on 4 vCPUs (Intel Xeon), summing to 46 s.", "VASP, LAK relaxation in a fixed cell for the elastic constants, 5 runs (18 atoms, 72 k-points): from 7.8 min (8 steps) to 26 min (9 steps) on 16 vCPUs, summing to 92 min.", "Together these used 24 vCPU-hours."]}}